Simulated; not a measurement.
{"formula": "Ba2Cu3O4Cl2", "space_group": "I4/mmm", "property": "magnetic ordering temperature, exchange couplings and magnons", "method": {"name": "r²SCAN linear response, with a classical Monte Carlo", "program": "The DFT code and UppASD 6.0.2", "known_error": "On insulators it came within a fifth of the measured ordering temperature for 10 of 16 in our first test, but within a quarter for only 3 of 11 in a second, where it gave 0.5 to 5 times the measured one."}, "notes": ["These values belong to the calculated collinear order, which may well not be the real one, and another order would have others.", "The spins are turned slightly, with all the electrons free to relax, and the energy is mapped on E = −Σ J e·e over pairs of unit vectors, so a positive J favours parallel spins.", "The response is on a k-mesh of 540 points, with 122 empty bands and a smearing of 0.1 eV.", "The response leaves out the U with which the crystal was relaxed.", "The Curie–Weiss temperature is much rougher than an ordering temperature, and can have the wrong sign where couplings compete.", "An element's sites are numbered as they come in the structure.", "The remaining notes are on the crystal's structure and ground state.", "In our tests on ten oxides and oxychlorides of divalent Cu, the gap in r²SCAN with a U missed measured ones by 0.4 eV on average, and was from 1.0 too narrow to 0.4 too wide.", "r²SCAN+U can choose the wrong magnetic order, or give one to a crystal that really has none."], "caution": "The crystal's structure or ground state is in some doubt; see the notes after the results.", "structure": {"cell": {"a": 5.514, "c": 14.014}, "sites": [["Ba", "4e", 0, 0, 0.3621], ["Cu", "2a", 0, 0, 0], ["Cu", "4c", 0, 0.5, 0], ["O", "8h", 0.2481, 0.2481, 0], ["Cl", "4d", 0, 0.5, 0.25]], "relaxed_in": "r²SCAN+U (U = 3 eV on Cu)", "starting_structure": "a measured one from the Crystallography Open Database"}, "values": {"curie_temperature_K": null}, "measured": ["The measured magnetic order is antiferromagnetic, at 5 K, by neutron diffraction, on a powder (Babkevich et al., arXiv:1704.04287, 2017).", "The measured Néel temperature is 324 K, where the Cu at (0, 0.5, 0) orders, by neutron diffraction, on a powder (Babkevich et al., arXiv:1704.04287, 2017).", "The measured top of the magnon band is about 300 meV, at 6 K, by inelastic neutron scattering, on coaligned single crystals (Babkevich et al., arXiv:1704.04287, 2017).", "A real order can be non-collinear, or repeat over a longer distance than any of the few arrangements that are calculated.", "A measured magnon band includes the anisotropy, and may be that of a non-collinear order."], "ground_state": {"method": "r²SCAN+U", "program": "dft", "energy_above_hull_meV_per_atom": 0, "magnetic_order": "ferrimagnetic", "kind_of_order_is_decided_in_this_method": false}, "notes_on_the_results": {"notes": ["Since this calculation closes the gap, none of the figures below is given as a value.", "In this calculation it is a metal, although the ground state has a gap, so what follows are a metal's couplings and may be far from the insulator's. Its spins are Cu1 0.96 and Cu2 0.61 μB, with what they induce around them.", "The chief couplings in meV, each with the first atom's number of such neighbours and how their spins lie: Cu1–Cu2 +5.1 (2 at 2.76 Å, parallel), +2.7 (2 at 2.76 Å, opposed); Cu2–Cu2 −21.7 (4 at 3.90 Å, opposed), +3.8 to +7.1 (4 at 5.51 Å, parallel), −2.3 (4 at 7.80 Å, parallel), −1.6 (8 at 8.72 Å, opposed); Cu1–Cu1 −2.7 (4 at 5.51 Å, parallel).", "All of one atom's couplings add up to: Cu1 −6.21, Cu2 +113 meV. In such a sum each counts as positive where it favours this order. The model fades them out between 7 and 14 Å, and each sum is of the faded ones, though the chief couplings are given whole. Pairs that the crystal's symmetry relates have different couplings in this order, which no Heisenberg model on a rigid lattice would give. The couplings are therefore averaged, and then add up to: Cu1 −11.1, Cu2 +111 meV. In the model, parallel spins lie 61 meV per spin above this order, with the structure held.", "Cooled in UppASD, the model ends in a spiral or canted state, 3.6 meV per spin below this order. That gain is 9.2% of the cooled state's energy. In that state the Cu1–Cu2 pairs at 2.76 Å that are opposed in this order have a mean cosine of 0.00, and the Cu1–Cu1 pairs at 5.51 Å that are parallel in this order have a mean cosine of −1.00. That is for the averaged couplings. With those that were calculated, a small turn lowers this order's energy markedly, so a canted state or another order may lie lower.", "In a classical Monte Carlo (UppASD) the cooled state orders at 210 K, against 429 K in mean field. That state isn't the collinear order that was calculated. In one direction its order has next to no stiffness, since its layers or chains are hardly coupled or since couplings cancel, and a lone layer or chain of such spins never quite orders. So the Monte Carlo's figure is only an estimate: the temperature at which the order spreads across the finite sample that was simulated, or across one of its layers. Whether and where the real crystal orders would depend on its anisotropy and on quantum fluctuations, which are left out. The Curie–Weiss temperature is −132 K. In a ferrimagnet the Curie–Weiss temperature describes only the susceptibility far above the transition, and says little about the transition itself.", "The remaining notes are on the crystal's structure and ground state.", "The magnetic order is undecided, since the lowest states are too close to rank with confidence."]}, "run_times": {"this_property": ["r²SCAN single point (11 atoms, 64 k-points, spin-polarised, light settings): 56 s on 4 vCPUs (AMD EPYC).", "r²SCAN single point with exchange couplings (11 atoms, 540 k-points, spin-polarised): 49 min on 32 vCPUs (AMD EPYC).", "UppASD, classical Heisenberg Monte Carlo temperature scan with the model's ground state (3 spins and 228 couplings per cell, supercells of some thousands of spins): 1.8 min on 16 vCPUs (AMD EPYC).", "Together these used 27 vCPU-hours."]}}